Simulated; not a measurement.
{"conductor": "Pd2Al3 (D513)", "space_group": "P-3m1 (164)", "shape": "a free-standing (10-10) film with both faces ending in Al", "atoms_in_the_bare_cut's_repeat": "Al10Pd6", "nominal_thickness_nm_at_r²SCAN's_lattice": 1.17, "series": ["The (10-10) films of Pd2Al3 (D513) with both faces ending in Al", "Conductors' bare films of about 1.15 nm in thickness"], "about": "The ballistic conductance counts the channels that are open along the current, with the atoms at rest. It's the most that this perfect periodic structure could pass, with ideal contacts, and isn't a resistivity: a real line conducts far less once it's longer than a mean free path, and roughness can scatter its surface's states most.", "method": "Plane-wave PAW DFT in VASP, in r²SCAN, PBEsol, RPBE and PBEsol+SOC, at 450 eV, with the datasets Al and Pd, about 15 Å of vacuum and no dipole correction. The structure is r²SCAN's, and in PBEsol and RPBE it's scaled evenly to that method's own bulk volume, without being relaxed again. PBEsol+SOC adds spin–orbit coupling to PBEsol's converged potential, without further self-consistency. The self-consistent run, which gives the work function, has a Gaussian smearing of 0.06 eV, and k-points that span 60 Å or more. In its fixed potential we took the bands and their slopes at 723 k-points in r²SCAN, on a mesh that is 3 times as fine near the Fermi level. Our own script then continued each level linearly across its cell of that mesh, found the chemical potential at 300 K, and averaged the number of open channels over the electrons' energies. The bulk's values are calculated likewise, along the same direction. The nominal thickness is that of a layer that holds the conductor's atoms at the bulk's mean volume for an atom. The excess energy is at 0 K, over as much of the bulk crystal as its atoms make, with the rest as Al metal. That is a lower bound, as the conductor may form a richer compound before it can stand beside that element. 1 fΩ m² is 10⁻¹⁵ Ω m², and one quantum is 77.5 µS.", "structure_found_by": "It's a flat cut through the crystal. It keeps r²SCAN's bulk lattice along its plane, in the shortest repeat. PBEsol relaxed all its atoms, both as cut and from a shaken start with no symmetry. The shaken one ended no lower, to within 6 meV, so r²SCAN then relaxed the other. Longer repeats and other packings weren't searched, so it needn't be the lowest form, and a real film might reconstruct or break up. r²SCAN's relaxation has 0.1 eV of smearing, and k-points that span 40 Å or more. With those it also tried a start with parallel moments and one with mixed signs. No moment of 0.1 μB stayed that lowers the cell by 3 meV, so the final runs start with no spin.", "tests": "Our sums gave free electrons' exact conductance within 1% in one, two and three dimensions, but they can miscount at a node or a small gap, usually upwards, unless the mesh there is very fine. Several metals' bulk conductances are within about 1% of those that a second code, our DFT code, gave by another method, and CoSi's and CuAl2's within 3%. A finer mesh moved most tested bulks' by at most about 1%. In seven films, of Cu, Ru, Mo, NiAl, MoP, CoSi and NbAs, a cutoff of 600 eV, 5 Å more vacuum, denser k-points or a finer mesh for the bands moved r²SCAN's conductance by at most 1.1%, its excess energy by 0.4% and its work function by 0.03 eV (0.7%). ", "lab_check": "The conductance hasn't been checked against measurements. The work functions missed our check, on 24 clean faces of ten elements, in films of 1.5 nm or more, against Derry, Kern and Worth's recommended values (as arXiv:1902.07811 quotes them). On average r²SCAN's were 0.28 eV (5.9%) off, PBEsol's 0.20 eV (4.2%) and RPBE's 0.41 eV (8.7%), mostly too low, where our mark was 5%. Their changes between faces were 38 to 43% off, against a mark of 35%, though about 89% had the right sign.", "results": {"r²SCAN": {"ballistic_conductance_along": {"[1-210]": {"in_quanta_of_2e2_over_h_per_nm_of_width": 6.64, "per_area_of_the_cross_section_per_fOhm_m2": 0.44, "the_bulk's_per_fOhm_m2": 0.538, "over_the_bulk's": 0.818, "quanta_with_the_chemical_potential_shifted_by_eV": {"-0.2": 6.74, "-0.1": 6.6, "+0.1": 6.65, "+0.2": 7.64}, "conductivity_over_the_bulk's_if_all_states_had_one_lifetime": 0.711}, "[0001]": {"in_quanta_of_2e2_over_h_per_nm_of_width": 4.98, "per_area_of_the_cross_section_per_fOhm_m2": 0.33, "the_bulk's_per_fOhm_m2": 0.435, "over_the_bulk's": 0.759, "quanta_with_the_chemical_potential_shifted_by_eV": {"-0.2": 4.46, "-0.1": 4.44, "+0.1": 5.2, "+0.2": 5.7}, "conductivity_over_the_bulk's_if_all_states_had_one_lifetime": 0.61}}, "density_of_states_at_the_chemical_potential_per_eV_and_atom_of_the_conductor": 0.221, "the_bulk's_density_of_states": 0.22, "work_function_eV": 4.05, "excess_energy_eV_per_atom": 0.247, "excess_energy_per_nominal_surface_J_m2": 1.45}, "PBEsol": {"lengths_scaled_by": 0.9976, "ballistic_conductance_along": {"[1-210]": {"in_quanta_of_2e2_over_h_per_nm_of_width": 7.01, "per_area_of_the_cross_section_per_fOhm_m2": 0.465, "the_bulk's_per_fOhm_m2": 0.558, "over_the_bulk's": 0.834, "quanta_with_the_chemical_potential_shifted_by_eV": {"-0.2": 7.08, "-0.1": 7.26, "+0.1": 6.95, "+0.2": 8.13}, "conductivity_over_the_bulk's_if_all_states_had_one_lifetime": 0.727}, "[0001]": {"in_quanta_of_2e2_over_h_per_nm_of_width": 5.21, "per_area_of_the_cross_section_per_fOhm_m2": 0.346, "the_bulk's_per_fOhm_m2": 0.46, "over_the_bulk's": 0.752, "quanta_with_the_chemical_potential_shifted_by_eV": {"-0.2": 4.77, "-0.1": 4.74, "+0.1": 5.4, "+0.2": 5.86}, "conductivity_over_the_bulk's_if_all_states_had_one_lifetime": 0.6}}, "density_of_states_at_the_chemical_potential_per_eV_and_atom_of_the_conductor": 0.251, "the_bulk's_density_of_states": 0.239, "work_function_eV": 4.03, "excess_energy_eV_per_atom": 0.252, "excess_energy_per_nominal_surface_J_m2": 1.49}, "RPBE": {"lengths_scaled_by": 1.014, "ballistic_conductance_along": {"[1-210]": {"in_quanta_of_2e2_over_h_per_nm_of_width": 7.09, "per_area_of_the_cross_section_per_fOhm_m2": 0.463, "the_bulk's_per_fOhm_m2": 0.546, "over_the_bulk's": 0.849, "quanta_with_the_chemical_potential_shifted_by_eV": {"-0.2": 7.07, "-0.1": 7.52, "+0.1": 7.29, "+0.2": 8.48}, "conductivity_over_the_bulk's_if_all_states_had_one_lifetime": 0.734}, "[0001]": {"in_quanta_of_2e2_over_h_per_nm_of_width": 5.37, "per_area_of_the_cross_section_per_fOhm_m2": 0.351, "the_bulk's_per_fOhm_m2": 0.456, "over_the_bulk's": 0.77, "quanta_with_the_chemical_potential_shifted_by_eV": {"-0.2": 4.84, "-0.1": 4.91, "+0.1": 5.61, "+0.2": 5.73}, "conductivity_over_the_bulk's_if_all_states_had_one_lifetime": 0.612}}, "density_of_states_at_the_chemical_potential_per_eV_and_atom_of_the_conductor": 0.274, "the_bulk's_density_of_states": 0.251, "work_function_eV": 3.95, "excess_energy_eV_per_atom": 0.212, "excess_energy_per_nominal_surface_J_m2": 1.21}, "PBEsol+SOC": {"lengths_scaled_by": 0.9976, "ballistic_conductance_along": {"[1-210]": {"in_quanta_of_2e2_over_h_per_nm_of_width": 6.94, "per_area_of_the_cross_section_per_fOhm_m2": 0.461, "the_bulk's_per_fOhm_m2": 0.555, "over_the_bulk's": 0.83, "quanta_with_the_chemical_potential_shifted_by_eV": {"-0.2": 7.04, "-0.1": 7.15, "+0.1": 6.9, "+0.2": 8.08}, "conductivity_over_the_bulk's_if_all_states_had_one_lifetime": 0.708}, "[0001]": {"in_quanta_of_2e2_over_h_per_nm_of_width": 5.16, "per_area_of_the_cross_section_per_fOhm_m2": 0.343, "the_bulk's_per_fOhm_m2": 0.449, "over_the_bulk's": 0.764, "quanta_with_the_chemical_potential_shifted_by_eV": {"-0.2": 4.73, "-0.1": 4.7, "+0.1": 5.36, "+0.2": 5.81}, "conductivity_over_the_bulk's_if_all_states_had_one_lifetime": 0.616}}, "density_of_states_at_the_chemical_potential_per_eV_and_atom_of_the_conductor": 0.25, "the_bulk's_density_of_states": 0.239}}, "agreement_on_the_conductance_per_area": {"[1-210]": {"range_across_methods_as_percent_of_their_mean": 6, "it_is": "below the bulk's in every method"}, "[0001]": {"range_across_methods_as_percent_of_their_mean": 6, "it_is": "below the bulk's in every method"}}, "inside_the_film": {"about": "In r²SCAN. The shares of the conductance along [1-210] weigh each state by its projections on the atoms' spheres, which favour d orbitals.", "layers": 10, "spacings_of_the_top_layers_in_the_bulk_and_here_A": [[1.218, 1.167], [1.218, 1.22], [1.218, 1.156]], "percent_of_the_conductance_by_layer_from_the_top": [["Al", 2.6], ["AlPd", 13.0], ["AlPd", 15.0], ["Al", 1.9], ["AlPd", 17.4], ["AlPd", 17.4], ["Al", 1.9], ["AlPd", 15.0], ["AlPd", 13.0], ["Al", 2.6]]}, "structure_in_r²SCAN": {"repeat_A": [[4.2184, 0.0, 0.0], [0.0, 5.1589, 0.0]], "currents'_directions": {"[1-210]": [1.0, 0.0, 0.0], "[0001]": [0.0, 1.0, 0.0]}, "atoms_A": [["Al", 2.109, 0.298, 7.599], ["Pd", 0.0, 0.722, 8.675], ["Al", 0.0, 3.247, 8.858], ["Pd", 2.109, 4.299, 9.959], ["Al", 2.109, 1.788, 10.014], ["Al", 0.0, 0.004, 11.143], ["Pd", 2.109, 0.808, 12.413], ["Al", 2.109, 3.332, 12.401], ["Pd", 0.0, 4.351, 13.587], ["Al", 0.0, 1.827, 13.599], ["Al", 2.109, -0.004, 14.857], ["Pd", 0.0, 0.86, 16.041], ["Al", 0.0, 3.37, 15.986], ["Pd", 2.109, 4.437, 17.325], ["Al", 2.109, 1.912, 17.142], ["Al", 0.0, -0.298, 18.401]]}, "run_times": ["r²SCAN relaxation of a bulk crystal, in VASP, 4 runs (1 to 5 atoms): 12 to 93 s each on 16 vCPUs (AMD EPYC, Intel Xeon).", "r²SCAN bands of a bulk crystal, in VASP (5 atoms): 320 s on 32 vCPUs (AMD EPYC).", "PBEsol relaxation of a bulk crystal, in VASP, 4 runs (1 to 5 atoms): 6 to 89 s each on 16 vCPUs (AMD EPYC).", "PBEsol bands of a bulk crystal, in VASP (5 atoms): 315 s on 32 vCPUs (Intel Xeon).", "RPBE relaxation of a bulk crystal, in VASP, 4 runs (1 to 5 atoms): 6 to 83 s each on 16 vCPUs (AMD EPYC).", "RPBE bands of a bulk crystal, in VASP (5 atoms): 164 s on 32 vCPUs (AMD EPYC).", "PBEsol bands with spin–orbit coupling of a bulk crystal, in VASP (5 atoms): 662 s on 32 vCPUs (AMD EPYC).", "PBEsol relaxation of a film, in VASP, 2 runs (16 atoms): 228 to 529 s each on 16 vCPUs (AMD EPYC, Intel Xeon).", "r²SCAN relaxation of a film, in VASP (16 atoms): 782 s on 16 vCPUs (Intel Xeon).", "r²SCAN single point of a film, in VASP, 2 runs (16 atoms): 738 to 793 s each on 16 vCPUs (AMD EPYC).", "r²SCAN bands of a film, in VASP (16 atoms): 4,783 s on 16 vCPUs (AMD EPYC).", "r²SCAN single point of a bulk crystal, in VASP, 2 runs (1 to 5 atoms): 20 to 521 s each on 16 vCPUs (AMD EPYC).", "PBEsol bands of a film, in VASP (16 atoms): 3,845 s on 16 vCPUs (AMD EPYC).", "PBEsol single point of a bulk crystal, in VASP, 2 runs (1 to 5 atoms): 5 to 360 s each on 16 vCPUs (AMD EPYC).", "RPBE bands of a film, in VASP (16 atoms): 7,045 s on 16 vCPUs (Intel Xeon).", "RPBE single point of a bulk crystal, in VASP, 2 runs (1 to 5 atoms): 37 to 246 s each on 16 vCPUs (AMD EPYC).", "PBEsol bands with spin–orbit coupling of a film, in VASP (16 atoms): 15,440 s on 16 vCPUs (Intel Xeon)."]}